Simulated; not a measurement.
{"formula": "AgInO2", "space_group": "P6_3/mmc", "property": "orbital make-up of the electronic states", "method": {"name": "r²SCAN, with Löwdin's projections of the states", "program": "our DFT code", "known_error": "In our tests on 61 crystals, our DFT code and VASP agreed within 0.05 eV on a centre and 1 point on a share nine times in ten, but another choice of orbitals often changes a share by 10 to 60% of itself, and typically moves a centre by 0.1 eV, or by 0.3 for an early metal's d and 0.7 for a metal's p."}, "notes": ["Our DFT code projects the states on free atoms' orbitals, made orthogonal by Löwdin's method, and our own script averages over energy, so counts and shares are approximate.", "A shell's centre is the mean energy of the middle 80% of its filled states, over all its element's atoms, and its marks are the means around their 10% and 90% points. Its count includes its share of the bonds, so a formally empty shell has one too.", "What a shell has below the lowest energy that is counted, as in the 2s bands of N, O and F, is left out, so its count can be short.", "Energies are from the valence-band top, and states are counted down to −12 eV, or −17 for In 5s. A shell may have gaps between its marks, so its centre is a mean and needn't be a level. Weight in a distant band can pull a mark far out, and the centre too.", "The shares of the highest filled and the lowest empty state are means over any states that are degenerate with them. Those within 0.3 eV can differ, since a flatter band nearby can outweigh that state.", "These states are calculated without spin–orbit coupling, which would split In 5p.", "The remaining notes are on the crystal's structure and ground state.", "r²SCAN puts Cu's and Ag's filled d levels too high, so such a compound's gap is typically 0.8 to 1.5 eV too narrow, and can close."], "caution": "Some of these results are doubtful; see the notes after them.", "values": {"filled_shells": {"Ag 4d": {"electrons_per_atom": 9.7, "centre_eV": -2.72, "lower_mark_eV": -4.2, "upper_mark_eV": -1.1}, "In 5s": {"electrons_per_atom": 0.5, "centre_eV": -5.51, "lower_mark_eV": -6.1, "upper_mark_eV": -3.0}, "In 5p": {"electrons_per_atom": 0.7, "centre_eV": -3.78, "lower_mark_eV": -5.5, "upper_mark_eV": -1.7}, "O 2p": {"electrons_per_atom": 5.0, "centre_eV": -3.11, "lower_mark_eV": -5.6, "upper_mark_eV": -1.0}}, "shares_within_0.3_eV_of_the_valence_band_top_percent": {"Ag 4d": 50, "O 2p": 36, "the rest": 14}, "shares_within_0.3_eV_of_the_conduction_band_bottom_percent": {"In 5s": 25, "Ag 4d": 18, "O 2p": 6, "In 5p": 1, "the rest": 49}, "shares_of_the_highest_filled_state_percent": {"Ag 4d": 51, "O 2p": 35, "the rest": 14}, "shares_of_the_lowest_empty_state_percent": {"In 5s": 28, "Ag 4d": 20, "O 2p": 1, "the rest": 52}}, "structure": {"cell": {"a": 3.284, "c": 12.636}, "sites": [["Ag", "2c", "1/3", "2/3", 0.25], ["In", "2a", 0, 0, 0], ["O", "4f", "1/3", "2/3", 0.0851]], "relaxed_in": "r²SCAN", "starting_structure": "a calculated one from the Open Quantum Materials Database"}, "ground_state": {"method": "r²SCAN", "program": "our DFT code", "energy_above_hull_meV_per_atom": 0, "magnetic_order": "none"}, "notes_on_the_results": {"notes": ["The rest of the states lies in shells that aren't named, such as most elements' outer s, or in no orbital, as between the atoms. At the conduction-band bottom it is so large that the named shells are a poor description. Most metals' empty p shells aren't projected on, so their neighbours' counts and shares take in part of that weight."]}, "run_times": {"this_property": ["Our DFT code, r²SCAN single point with density of states (8 atoms, 300 k-points, 1,805-point k-mesh for the density of states): 14 s on 4 vCPUs (AMD EPYC)."]}}